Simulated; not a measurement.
{"formula": "Ta6NbMo5", "space_group": "Cmmm", "property": "plasma frequency and Fermi velocity", "method": {"name": "r²SCAN", "program": "The DFT code and BoltzTraP2 26.3.1", "known_error": "In our tests on 28 metals, its plasma frequencies missed the measured ones by 13% in the median and were mostly too high, most of all in the magnets Fe and FeSn, at 1.7 and 2.6 times the measured."}, "notes": ["BoltzTraP2 interpolated the bands from 8961 irreducible k-points. The sums over the Fermi surface are at 300 K, without spin–orbit coupling. The plasma frequency is Drude's, unscreened. All electrons are taken to have one mean free path λ, which isn't calculated. Correlations that make electrons heavier are left out."], "values": {"plasma_frequency_eV": 6.6, "rms_fermi_velocity_1e5_m_per_s": 5.73, "resistivity_times_mean_free_path_1e-16_ohm_m2": 7.41, "lowest_plasma_frequency_eV": 5.88, "highest_plasma_frequency_eV": 7.39, "resistivity_times_mean_free_path_along_best_axis_1e-16_ohm_m2": 6.21, "resistivity_times_mean_free_path_along_worst_axis_1e-16_ohm_m2": 8.69}, "structure": {"cell": {"a": 4.571, "b": 13.66, "c": 6.474}, "sites": [["Ta", "4k", 0, 0, 0.2539], ["Ta", "8n", 0, 0.3313, 0.2525], ["Nb", "2b", 0.5, 0, 0], ["Mo", "2c", 0.5, 0, 0.5], ["Mo", "4i", 0, 0.1658, 0], ["Mo", "4j", 0, 0.167, 0.5]], "relaxed_in": "r²SCAN", "starting_structure": "a calculated one from the Alexandria database"}, "ground_state": {"method": "r²SCAN", "program": "dft", "energy_above_hull_meV_per_atom": 17, "magnetic_order": "none"}, "notes_on_the_results": {"notes": ["The plasma frequency is 7.39 eV along c, 6.44 along a and 5.88 along b, with a root mean square of 6.60. On their own k-mesh, these sums have 0.85 states per eV and atom at the Fermi level.", "The resistivity times λ is 6.21 × 10⁻¹⁶ Ω m² along c, 7.78 along a and 8.69 along b, with a harmonic mean of 7.41."]}, "run_times": {"this_property": ["r²SCAN single point with band energies, 21 runs (12 atoms, 216 k-points): from 10 s (bands at 72 k-points) to 39 s (bands at 1,070 k-points) on 16 vCPUs (AMD EPYC), summing to 10 min.", "BoltzTraP2, band interpolation and Boltzmann transport, 4 runs (12 atoms, 12 bands): from 8 s (72 irreducible k-points) to 15 s (1,197 irreducible k-points) on 4 vCPUs (AMD EPYC), summing to 45 s.", "BoltzTraP2, band interpolation and Boltzmann transport, 2 runs (12 atoms, 12 bands): 49 s (3,210 irreducible k-points) and 5.2 min (8,961 irreducible k-points) on 32 vCPUs (AMD EPYC).", "Together these used 5.9 vCPU-hours."]}}